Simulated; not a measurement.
{"formula": "La4Ni3O8", "space_group": "I4/mmm", "property": "phonon spectrum", "method": {"name": "harmonic phonons by finite displacements in r²SCAN+U", "program": "The DFT code for the forces and phonopy 4.13 for the interpolation, with our own scripts for the force constants and sums", "known_error": "In our tests of r²SCAN on magnetic insulators, mostly with a U, the highest optical frequency at Γ, without any longitudinal shift, was typically 1% from the measured one and at worst 35% (17 crystals), and the entropy, which lacks the spins' part, up to 22% too low (4)."}, "notes": ["Those differ slightly, which adds to the error of any difference between the runs, and can by itself fail a check.", "The force constants are from frozen waves at 8 distinct wavevectors, on a superlattice that is at least 11 Å across.", "Its magnetic state has less symmetry than its space group, as has any distortion that comes with it, which can split modes, and where it makes two kinds of one named point, the softer is listed.", "The LO–TO splitting is from Born charges and ε∞ found by perturbation theory with PBEsol+U, on the crystal as relaxed in PBEsol+U, with a U of 6.2 eV on Ni, so the longitudinal modes and the highest frequency are less sure than the rest.", "The optical frequencies at Γ are without the shift of the longitudinal modes.", "The sums over the modes are given whether or not the crystal survives to each temperature, and leave out anharmonicity, thermal expansion and the spins' part.", "An instability between the calculated wavevectors could be missed, as could a weak one to a uniform strain.", "The Debye temperature is that of a Debye spectrum with the same mean frequency, and can lie far from the usual one, which rests on the sound waves.", "The dispersion's lines are in the reciprocal axes of the conventional cell, and run from Γ up to the wave that doubles the primitive cell. A point with * is interpolated, which is least sure for the lowest branches, and can make a real mode imaginary. At ζ = 0 the longitudinal modes have their shift for that direction. The moments make some equivalent directions unlike. Each line is only one of those, and its indices don't say which.", "Wavevectors q are in the reciprocal axes of the conventional cell.", "The remaining notes are on the crystal's structure and ground state.", "In our tests on oxides, the gap in r²SCAN with a U missed measured ones by 0.5 eV on average, and was about as often too wide as too narrow.", "r²SCAN+U can choose the wrong magnetic order, or give one to a crystal that really has none."], "caution": "The crystal's structure or ground state is in some doubt; see the notes after the results.", "structure": {"cell": {"a": 4.026, "c": 25.648}, "sites": [["La", "4e", 0, 0, 0.2993], ["La", "4e", 0, 0, 0.4339], ["Ni", "2a", 0, 0, 0], ["Ni", "4e", 0, 0, 0.1196], ["O", "4c", 0, 0.5, 0], ["O", "4d", 0, 0.5, 0.25], ["O", "8g", 0, 0.5, 0.1252]], "relaxed_in": "r²SCAN+U (U = 2.4 eV on Ni)", "starting_structure": "a measured one from the Crystallography Open Database"}, "values": {"has_imaginary_modes": false, "highest_frequency_cm-1": 601, "optical_frequencies_at_gamma_cm-1": [44, 44, 60, 60, 79, 112, 114, 114, 118, 151, 151, 153, 153, 154, 154, 156, 186, 203, 205, 229, 272, 284, 284, 297, 305, 305, 312, 312, 317, 332, 332, 390, 404, 448, 448, 482, 486, 486, 487, 487, 514, 514], "highest_longitudinal_frequency_at_gamma_cm-1": 571, "frequencies_at_zone_boundary_cm-1": {"q = (0, 0, 1)": [26, 26, 29, 29, 64, 64, 69, 74, 84, 114, 114, 140, 152, 152, 152, 152, 155, 155, 158, 173, 198, 222, 248, 276, 288, 288, 295, 295, 321, 321, 324, 329, 329, 342, 390, 408, 448, 448, 486, 487, 487, 487, 514, 514, 545], "q = (1/2, 0, 1/2)": [44, 77, 88, 93, 95, 99, 103, 121, 125, 128, 149, 159, 169, 175, 181, 189, 190, 194, 196, 225, 247, 250, 257, 269, 281, 282, 288, 298, 300, 311, 320, 358, 360, 373, 384, 384, 418, 473, 477, 478, 478, 499, 500, 507, 533], "q = (1/2, 1/2, 0)": [97, 99, 107, 107, 114, 119, 120, 127, 135, 136, 153, 159, 166, 171, 172, 186, 187, 196, 225, 227, 234, 236, 257, 257, 271, 271, 275, 276, 279, 281, 293, 293, 301, 303, 306, 306, 335, 352, 422, 473, 551, 552, 570, 570, 601]}, "dispersion_cm-1": {"(ζ, 0, 0)": {"ζ = 0": [0, 0, 0, 44, 45, 60, 60, 79, 112, 114, 114, 118, 151, 151, 153, 153, 154, 156, 178, 186, 203, 205, 229, 272, 284, 297, 303, 305, 312, 312, 317, 332, 332, 390, 404, 413, 448, 448, 482, 486, 486, 487, 500, 514, 571], "ζ = 1/2*": [44, 77, 88, 93, 96, 99, 103, 120, 125, 128, 153, 154, 171, 175, 181, 187, 192, 194, 195, 225, 247, 250, 257, 269, 279, 284, 288, 297, 300, 311, 320, 357, 360, 373, 383, 384, 418, 473, 477, 478, 478, 499, 500, 507, 533], "ζ = 1": [26, 26, 29, 29, 64, 64, 69, 74, 84, 114, 114, 140, 152, 152, 152, 152, 155, 155, 158, 173, 198, 222, 248, 276, 288, 288, 295, 295, 321, 321, 324, 329, 329, 342, 390, 408, 448, 448, 486, 487, 487, 487, 514, 514, 545]}, "(ζ, ζ, 0)": {"ζ = 0": [0, 0, 0, 44, 45, 60, 60, 79, 112, 114, 114, 118, 151, 151, 153, 153, 154, 156, 178, 186, 203, 205, 229, 272, 284, 297, 303, 305, 312, 312, 317, 332, 332, 390, 404, 413, 448, 448, 482, 486, 486, 487, 500, 514, 571], "ζ = 1/4*": [54, 64, 76, 93, 93, 107, 111, 126, 128, 133, 147, 152, 155, 167, 176, 176, 196, 198, 213, 214, 215, 236, 236, 254, 261, 271, 275, 285, 289, 296, 298, 321, 349, 376, 378, 408, 409, 411, 433, 436, 509, 523, 536, 543, 592], "ζ = 1/2": [97, 99, 107, 107, 114, 119, 120, 127, 135, 136, 153, 159, 166, 171, 172, 186, 187, 196, 225, 227, 234, 236, 257, 257, 271, 271, 275, 276, 279, 281, 293, 293, 301, 303, 306, 306, 335, 352, 422, 473, 551, 552, 570, 570, 601]}, "(0, 0, ζ)": {"ζ = 0": [0, 0, 0, 44, 44, 60, 60, 82, 114, 114, 118, 135, 151, 151, 153, 153, 154, 154, 160, 186, 203, 205, 229, 284, 284, 297, 305, 305, 312, 312, 317, 332, 332, 343, 390, 405, 448, 448, 486, 486, 487, 487, 514, 514, 536], "ζ = 1/2*": [14, 14, 37, 39, 39, 62, 62, 81, 103, 114, 114, 139, 151, 151, 152, 152, 155, 155, 159, 182, 192, 226, 231, 285, 285, 288, 299, 299, 317, 317, 321, 331, 331, 342, 390, 406, 448, 448, 486, 486, 487, 487, 514, 514, 541], "ζ = 1": [26, 26, 29, 29, 64, 64, 69, 74, 84, 114, 114, 140, 152, 152, 152, 152, 155, 155, 158, 173, 198, 222, 248, 276, 288, 288, 295, 295, 321, 321, 324, 329, 329, 342, 390, 408, 448, 448, 486, 487, 487, 487, 514, 514, 545]}}, "density_of_states": {"bin_width_cm-1": 40, "percent_of_modes": [0, 6, 11, 12, 12, 9, 10, 10, 7, 4, 5, 4, 5, 4, 2, 0]}, "mean_frequency_cm-1": 265, "mean_frequency_by_element_cm-1": {"La": 134, "Ni": 202, "O": 354}, "debye_temperature_of_the_mean_frequency_K": 508, "widest_gap_cm-1": 0, "zero_point_energy_meV_per_atom": 49.3, "vibrational_free_energy_meV_per_atom": {"50 K": 49, "100 K": 47, "200 K": 34, "298 K": 13, "600 K": -93, "1000 K": -290}, "vibrational_entropy_J_per_K_mol_atoms": {"50 K": 1.9, "100 K": 6.9, "200 K": 17.0, "298 K": 25.0, "600 K": 40.9, "1000 K": 53.4}, "isochoric_heat_capacity_J_per_K_mol_atoms": {"50 K": 4.2, "100 K": 10.7, "200 K": 18.2, "298 K": 21.3, "600 K": 23.9, "1000 K": 24.6}, "isochoric_specific_heat_at_298_K_J_per_g_K": 0.372, "mean_on_site_force_constant_N_per_m": {"La": 180, "Ni": 174, "O": 132}, "rms_displacement_along_one_axis_at_298_K_Å": {"La": 0.073, "Ni": 0.088, "O": 0.086}, "rms_displacement_along_one_axis_at_0_K_Å": {"La": 0.033, "Ni": 0.043, "O": 0.059}, "rms_displacement_by_axis_at_298_K_Å": {"La": {"c": 0.069, "perpendicular to c": 0.074}, "Ni": {"c": 0.123, "perpendicular to c": 0.063}, "O": {"c": 0.099, "perpendicular to c": 0.079}}}, "ground_state": {"method": "r²SCAN+U", "program": "dft", "energy_above_hull_meV_per_atom": 122, "magnetic_order": "antiferromagnetic"}, "notes_on_the_results": {"notes": ["The zone's boundary is listed only where a wave doubles the cell. The softest mode there has 57% of its kinetic energy on La, 28% on Ni and 15% on O, and moves the atoms mostly perpendicular to c.", "The spectrum has no gap wider than 6 cm⁻¹.", "The forces are those of its calculated antiferromagnetic order at 0 K.", "The remaining notes are on the crystal's structure and ground state.", "The lowest calculated mixture of competing phases rests on the fitted energy of Ni, with which that metal's compounds are usually off by 0.1 eV for each of its atoms, and seldom by over 0.3. Alloys and other metal-rich compounds of Ni are left out in r²SCAN+U, and one of them might lower the mixture."]}, "run_times": {"this_property": ["r²SCAN+U single point, 95 runs (spin-polarised): from 48 s (30 atoms, 160 k-points) to 18 min (60 atoms, 80 k-points) on 16 vCPUs (AMD EPYC), summing to 9.9 h.", "PBEsol+U single point, 4 runs (30 atoms, spin-polarised): from 15 s to 2.6 min (both of those: 20 k-points) on 4 vCPUs, summing to 4.8 min.", "PBEsol+U single point (30 atoms, 160 k-points, spin-polarised): 34 s on 16 vCPUs (AMD EPYC).", "PBEsol+U search for the lowest filling of the orbitals (30 atoms, 9 k-points, spin-polarised, light settings): 2.3 min on 4 vCPUs (Intel Xeon Platinum 8259CL).", "PBEsol+U single point, with its SCF unconverged (30 atoms, 20 k-points, spin-polarised): 4.7 min on 4 vCPUs (AMD EPYC 9R45).", "PBEsol+U single point (30 atoms, 20 k-points, spin-polarised): 5.2 min on 16 vCPUs (AMD EPYC).", "PBEsol+U relaxation (30 atoms, 48 k-points, spin-polarised, 6 steps): 58 s on 4 vCPUs (AMD EPYC 9R45).", "PBEsol+U single point with band energies (30 atoms, 100 k-points, bands at 78 k-points, spin-polarised): 5 s on one H100 GPU.", "PBEsol+U single point with band energies (30 atoms, 100 k-points, bands at 19 k-points, spin-polarised): 2.3 min on 4 vCPUs (Intel Xeon Platinum 8488C).", "PBEsol+U single point with band energies (30 atoms, 100 k-points, bands at 10 k-points, spin-polarised): 22 s on 16 vCPUs (AMD EPYC).", "PBEsol+U DFPT permittivity and Born charges with their ground state (30 atoms, 60 k-points, 72-point k-mesh for the field's response in a reduced basis, spin-polarised): 10 min on 32 vCPUs (AMD EPYC).", "phonopy, phonon spectrum and thermal properties from given force constants (15 atoms): 4 s on 4 vCPUs (AMD EPYC).", "phonopy, phonon density of states from given force constants (15 atoms): 2 s on 4 vCPUs (AMD EPYC).", "phonopy, phonon dispersion from given force constants (15 atoms): 2 s on 4 vCPUs (AMD EPYC).", "Together these used 167 vCPU-hours and 5 s of an H100."]}}